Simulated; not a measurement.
{"series": "Loss of OH from Al(OH)ₙ as a radical, in the gas", "what_changes": "the number of ligands, n", "about": "These values are gathered from the members' own records, and the series may have further members that aren't given here. A pair of members is compared in the methods that have both. The methods disagree on it if two put it in opposite orders, each by more than any stated margin, and it's otherwise too close to tell if one is within that margin. Signs are counted likewise. A percentage is null where the mean size is within the margin. Agreement between methods doesn't show that they're right.", "quantities": [{"quantity": "the reaction's enthalpy at 298 K, in kJ/mol", "methods_and_checks": ["Single points, in Gaussian bases, on PBE0-D3(BJ) structures, with shared vibrational and spin–orbit terms. CCSD(T) is in a triple-zeta basis, with MP2's correction to quadruple zeta. A member may never have been made. The check that follows covers only the members that are marked as within it. On 36 measured main-group bond enthalpies (nearly all to H, halogens or alkyls, and none of them to Ga or In), ωB97M-V is off by a mean of 10 kJ/mol (3.1%), and passes the marks that were set beforehand."], "members": [{"member": "Al(OH)3", "ωB97M-V": 542.5, "PBE0-D3(BJ)": 513.7, "r²SCAN-D4": 516.2, "ωB97M(2)": 536.5, "CCSD(T)": 540.9}, {"member": "Al(OH)2", "ωB97M-V": 312.1, "PBE0-D3(BJ)": 331.0, "r²SCAN-D4": 351.4, "ωB97M(2)": 324.3, "CCSD(T)": 329.1}, {"member": "Al(OH)", "ωB97M-V": 553.3, "PBE0-D3(BJ)": 526.6, "r²SCAN-D4": 532.1, "ωB97M(2)": 550.0, "CCSD(T)": 541.4}], "agreement": {"margin": 4.0, "all methods": {"on_each_member's_sign": {"agree": 3, "disagree": 0}, "on_each_pair's_order": {"agree": 2, "disagree": 0, "too_close_to_tell": 1}}, "PBE0-D3(BJ) against ωB97M-V": {"on_each_member's_sign": {"agree": 3, "disagree": 0}, "on_each_pair's_order": {"agree": 3, "disagree": 0}, "mean_difference": -12.2, "mean_absolute_difference_as_percent_of_the_mean_size": 5.3, "mean_absolute_difference_in_changes_between_members_as_percent_of_their_mean_size": 19.8}, "r²SCAN-D4 against ωB97M-V": {"on_each_member's_sign": {"agree": 3, "disagree": 0}, "on_each_pair's_order": {"agree": 3, "disagree": 0}, "mean_difference": -2.73, "mean_absolute_difference_as_percent_of_the_mean_size": 6.2, "mean_absolute_difference_in_changes_between_members_as_percent_of_their_mean_size": 27.2}, "ωB97M(2) against ωB97M-V": {"on_each_member's_sign": {"agree": 3, "disagree": 0}, "on_each_pair's_order": {"agree": 3, "disagree": 0}, "mean_difference": 0.967, "mean_absolute_difference_as_percent_of_the_mean_size": 1.5, "mean_absolute_difference_in_changes_between_members_as_percent_of_their_mean_size": 7.5}, "CCSD(T) against ωB97M-V": {"on_each_member's_sign": {"agree": 3, "disagree": 0}, "on_each_pair's_order": {"agree": 2, "disagree": 0, "too_close_to_tell": 1}, "mean_difference": 1.17, "mean_absolute_difference_as_percent_of_the_mean_size": 2.2, "mean_absolute_difference_in_changes_between_members_as_percent_of_their_mean_size": 12.0}}}, {"quantity": "the length of the bond that breaks, in Å", "methods_and_checks": ["Relaxed in PBE0-D3(BJ), in the DFT code. On 33 measured gas-phase bond lengths, PBE0-D3(BJ) is off by a mean of 0.009 Å (0.5%), and passes the marks that were set beforehand."], "members": [{"member": "Al(OH)3", "PBE0-D3(BJ)": 1.688}, {"member": "Al(OH)2", "PBE0-D3(BJ)": 1.698}, {"member": "Al(OH)", "PBE0-D3(BJ)": 1.678}]}]}